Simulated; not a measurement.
{"formula": "CoFeSe2", "space_group": "P-4m2", "property": "orbital make-up of the electronic states", "method": {"name": "r²SCAN+rVV10, with Löwdin's projections of the states", "program": "our DFT code", "known_error": "In our tests on 61 crystals, our DFT code and VASP agreed within 0.05 eV on a centre and 1 point on a share nine times in ten, but another choice of orbitals often changes a share by 10 to 60% of itself, and typically moves a centre by 0.1 eV, or by 0.3 for an early metal's d and 0.7 for a metal's p."}, "notes": ["Our DFT code projects the states on free atoms' orbitals, made orthogonal by Löwdin's method, and our own script averages over energy, so counts and shares are approximate.", "A shell's centre is the mean energy of the middle 80% of its filled states, over all its element's atoms, and its marks are the means around their 10% and 90% points. Its count includes its share of the bonds, so a formally empty shell has one too.", "Energies are from the valence-band top, and states are counted down to −12 eV, or −17 for Se 4p. A shell may have gaps between its marks, so its centre is a mean and needn't be a level. Weight in a distant band can pull a mark far out, and the centre too.", "The shares of the highest filled and the lowest empty state are means over any states that are degenerate with them. Those within 0.3 eV can differ, since a flatter band nearby can outweigh that state.", "The rest of the states lies in shells that aren't named, such as most elements' outer s, or in no orbital, as between the atoms. Most metals' empty p shells aren't projected on, so their neighbours' counts and shares take in part of that weight.", "These states are calculated without spin–orbit coupling, which would split Se 4p.", "The remaining notes are on the crystal's structure and ground state.", "r²SCAN's large moments can open a gap in a chalcogenide or pnictide of Fe, Co or Ni that is really a metal, as FeSe is, though a real gap may also be over twice as wide.", "r²SCAN+rVV10 can choose the wrong magnetic order, or give one to a crystal that really has none."], "caution": "The crystal's structure or ground state is in some doubt; see the notes after the results.", "values": {"filled_shells": {"Co 3d": {"electrons_per_atom": 7.7, "centre_eV": -2.44, "lower_mark_eV": -4.5, "upper_mark_eV": -0.6}, "Fe 3d": {"electrons_per_atom": 6.5, "centre_eV": -3.49, "lower_mark_eV": -5.3, "upper_mark_eV": -1.0}, "Se 4p": {"electrons_per_atom": 4.6, "centre_eV": -3.74, "lower_mark_eV": -5.7, "upper_mark_eV": -1.2}}, "shares_within_0.3_eV_of_the_valence_band_top_percent": {"Co 3d": 52, "Se 4p": 31, "Fe 3d": 14, "the rest": 3}, "shares_within_0.3_eV_of_the_conduction_band_bottom_percent": {"Fe 3d": 46, "Co 3d": 36, "Se 4p": 13, "the rest": 6}, "shares_of_the_highest_filled_state_percent": {"Co 3d": 55, "Se 4p": 34, "Fe 3d": 9, "the rest": 2}, "shares_of_the_lowest_empty_state_percent": {"Co 3d": 74, "Fe 3d": 14, "Se 4p": 8, "the rest": 4}}, "structure": {"cell": {"a": 3.819, "c": 5.555}, "sites": [["Co", "1a", 0, 0, 0], ["Fe", "1b", 0.5, 0.5, 0], ["Se", "2g", 0, 0.5, 0.2643]], "relaxed_in": "r²SCAN+rVV10", "starting_structure": "a calculated one from the Alexandria database"}, "ground_state": {"method": "r²SCAN+rVV10", "program": "our DFT code", "energy_above_hull_meV_per_atom": 36, "magnetic_order": "antiferromagnetic"}, "notes_on_the_results": {"notes": ["The remaining notes are on the crystal's structure and ground state.", "Learned potentials relaxed some other structures of this formula and put them higher, and DFT didn't calculate them, so one may still be lower.", "In its magnetic order, a distortion strains the crystal by up to 1.7% and shifts atoms by up to 0.10 Å, which is averaged out in the structure that is given."]}, "run_times": {"this_property": ["Our DFT code, r²SCAN+rVV10 single point with density of states (16 atoms, 100 k-points, 648-point k-mesh for the density of states, spin-polarised): 1.9 min on 16 vCPUs (AMD EPYC)."]}}